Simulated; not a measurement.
{"formula": "CaHfTiPt2", "space_group": "I-4m2", "property": "electric field gradients and quadrupole couplings", "method": {"name": "r²SCAN", "program": "dft", "known_error": "These runs use's own PAW data, which differ from the ground state's."}, "notes": ["The gradients are for atoms at rest. Vzz is the tensor's principal value of largest size. A coupling is the size of eQVzz/h, for the isotope's tabulated quadrupole moment Q (Stone, IAEA, INDC(NDS)-0833, 2021).", "Spin–orbit coupling is left out, which can move the gradients at and beside Hf and Pt. In our tests it moved some heavy elements' by next to nothing, and Bi's in Bi₂Se₃ by over half.", "We haven't compared a gradient at Pt with measurement, so the known error doesn't cover it."], "caution": "Some of these results are doubtful; see the notes after them.", "structure": {"cell": {"a": 4.471, "c": 10.713}, "sites": [["Ca", "2a", 0, 0, 0], ["Hf", "2c", 0, 0.5, 0.25], ["Ti", "2d", 0, 0.5, 0.75], ["Pt", "4e", 0, 0, 0.3772]], "relaxed_in": "r²SCAN", "starting_structure": "a calculated one from the Alexandria database"}, "values": {"sites": {"Ca": {"Vzz_1e21_V_per_m2": 1.64, "asymmetry": 0.0, "isotope": "43Ca", "quadrupole_coupling_size_MHz": 1.62, "highest_NQR_line_MHz": 0.348}, "Hf": {"Vzz_1e21_V_per_m2": 22.3, "asymmetry": 0.0, "isotope": "177Hf", "quadrupole_coupling_size_MHz": 1821, "highest_NQR_line_MHz": 390}, "Ti": {"Vzz_1e21_V_per_m2": 2.6, "asymmetry": 0.0, "isotope": "49Ti", "quadrupole_coupling_size_MHz": 15.5, "highest_NQR_line_MHz": 3.33}, "Pt": {"Vzz_1e21_V_per_m2": -20.7, "asymmetry": 0.37, "Vzz_axis": "along c (towards a neighbouring Pt)"}}}, "ground_state": {"method": "r²SCAN", "program": "dft", "energy_above_hull_meV_per_atom": 75, "magnetic_order": "none"}, "notes_on_the_results": {"notes": ["By Löwdin's projections in the DFT code, Pt's d orbitals hold 8.86 electrons, and dxy + dx²−y² − (dxz + dyz)/2 − dz² is +0.01, with z along the axis of Vzz. These counts move charge from anions to cations, so they compare only between sites with like neighbours, and to about 0.03 electron. A positive imbalance makes Vzz more positive, but uneven p orbitals, which aren't counted, often outweigh it.", "The gradient at Pt is what is left of large parts that cancel.", "At Ca, Hf and Ti, a coarser mesh of k-points may change the gradient by up to a quarter, or by 0.04 × 10²¹ V/m² where it is small."]}, "run_times": {"this_property": ["r²SCAN single point with electric field gradients (5 atoms, 3,888 k-points): 3.0 min on 4 vCPUs (Intel Xeon).", "r²SCAN single point with electric field gradients on a coarser k-mesh as a check (5 atoms, 1,728 k-points): 54 s on 4 vCPUs (Intel Xeon).", "r²SCAN single point (5 atoms, 864 k-points): 42 s on 4 vCPUs (Intel Xeon).", "Together these used 18 vCPU-minutes."]}}